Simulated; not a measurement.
{"formula": "Cs4AgAuSb2", "space_group": "C2/m", "property": "electric field gradients and quadrupole couplings", "method": {"name": "r²SCAN+rVV10", "program": "dft", "known_error": "These runs use's own PAW data, which differ from the ground state's."}, "notes": ["The gradients are for atoms at rest. Vzz is the tensor's principal value of largest size. A coupling is the size of eQVzz/h, for the isotope's tabulated quadrupole moment Q (Stone, IAEA, INDC(NDS)-0833, 2021).", "Spin–orbit coupling is left out, which can move the gradients at and beside Au and Sb. In our tests it moved some heavy elements' by next to nothing, and Bi's in Bi₂Se₃ by over half.", "The remaining notes are on the crystal's structure and ground state.", "The gap in r²SCAN+rVV10 is typically 20 to 30% too narrow, by our tests."], "values": {"sites": {"Cs": {"Vzz_1e21_V_per_m2": -4.65, "asymmetry": 0.18, "isotope": "133Cs", "quadrupole_coupling_size_MHz": 0.386, "highest_NQR_line_MHz": 0.082}, "Ag": {"Vzz_1e21_V_per_m2": -20.3, "asymmetry": 0.07}, "Au": {"Vzz_1e21_V_per_m2": -49.6, "asymmetry": 0.08, "Vzz_axis": "towards a neighbouring Sb", "isotope": "197Au", "quadrupole_coupling_size_MHz": 656, "highest_NQR_line_MHz": 328}, "Sb": {"Vzz_1e21_V_per_m2": -12.9, "asymmetry": 0.61, "isotope": "121Sb", "quadrupole_coupling_size_MHz": 169, "highest_NQR_line_MHz": 47.7}}}, "structure": {"cell": {"a": 8.208, "b": 11.53, "c": 6.857, "beta": 89.72}, "sites": [["Cs", "8j", 0.1644, 0.3318, 0.2533], ["Ag", "2a", 0, 0, 0], ["Au", "2c", 0, 0, 0.5], ["Sb", "4i", 0.2493, 0, 0.2505]], "relaxed_in": "r²SCAN+rVV10", "starting_structure": "a calculated one from the Open Quantum Materials Database"}, "ground_state": {"method": "r²SCAN+rVV10", "program": "dft", "energy_above_hull_meV_per_atom": 1, "magnetic_order": "none"}, "notes_on_the_results": {"notes": ["By Löwdin's projections in the DFT code, Au's d orbitals hold 9.72 electrons, and dxy + dx²−y² − (dxz + dyz)/2 − dz² is +0.13, with z along the axis of Vzz. These counts move charge from anions to cations, so they compare only between sites with like neighbours, and to about 0.03 electron. A positive imbalance makes Vzz more positive, but uneven p orbitals, which aren't counted, often outweigh it.", "The gradient at Au is less sure than the known error says. Those of linear gold(I) were 11 to 38% too small, and those of square-planar gold(III) up to 1.9 mm/s off, most of all where the measured one is near zero."]}, "run_times": {"this_property": ["r²SCAN+rVV10 single point with electric field gradients (8 atoms, 144 k-points): 27 s on 4 vCPUs (Intel Xeon).", "r²SCAN+rVV10 single point (8 atoms, 144 k-points): 58 s on 4 vCPUs (Intel Xeon).", "Together these used 5.7 vCPU-minutes."]}}